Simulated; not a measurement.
{"formula": "Y2CoIr3Ge4", "space_group": "P-4m2", "property": "Bader charges", "method": {"name": "r²SCAN, with Bader's analysis of the density", "program": "our DFT code", "known_error": "In our tests on over 100 crystals, our DFT code's and VASP's mean charges of an element differed by 0.01 e in the median, and by about 0.3 e at most, in perchlorates, where our DFT code's match a calculation with all the electrons."}, "notes": ["Sites are numbered by element in the order of the structure's list, and are given only where an element's atoms differ by 0.05 e or more.", "A Bader charge is not an oxidation state: in a salt it's usually smaller, and in an alloy it also counts how the atoms share the space.", "Our own script averages the atoms' charges, and gives any maximum of the density on a bond between two like atoms of a non-metal or metalloid to those atoms.", "Electrons between the atoms, as in an electride, count as an atom's unless the density has a maximum there.", "The values leave out spin–orbit coupling.", "The remaining notes are on the crystal's structure and ground state.", "r²SCAN puts the magnetic metals Cr, Fe and Co too low in energy beside many of their compounds, so one that has been made can seem unstable, most of all where that element is among its competing phases."], "caution": "The crystal's structure or ground state is in some doubt; see the notes after the results.", "values": {"mean_charges_e": {"Y": 1.82, "Co": -0.1, "Ir": -1.41, "Ge": 0.17}, "charges_of_unlike_sites_e": {"Ir1": -1.2, "Ir2": -1.51, "Ge1": 0.35, "Ge2": 0.36, "Ge3": -0.01}, "mean_basin_volumes_Å3": {"Y": 15.1, "Co": 14.1, "Ir": 23.1, "Ge": 15.1}}, "structure": {"cell": {"a": 4.15, "c": 10.102}, "sites": [["Y", "2g", 0, 0.5, 0.2483], ["Co", "1a", 0, 0, 0], ["Ir", "1b", 0.5, 0.5, 0], ["Ir", "2g", 0, 0.5, 0.6323], ["Ge", "1c", 0.5, 0.5, 0.5], ["Ge", "1d", 0, 0, 0.5], ["Ge", "2g", 0, 0.5, 0.8723]], "relaxed_in": "r²SCAN", "starting_structure": "a calculated one from the Alexandria database"}, "ground_state": {"method": "r²SCAN", "program": "our DFT code", "energy_above_hull_meV_per_atom": 53, "magnetic_order": "antiferromagnetic"}, "notes_on_the_results": {"notes": ["The remaining notes are on the crystal's structure and ground state.", "Only some starts reach its moments, and DFT often gives such a metal moments that the real one lacks, so this one's may not be real."]}, "run_times": {"this_property": ["Our DFT code, r²SCAN single point with Bader charges (40 atoms, 144 k-points, spin-polarised): 8.9 min on 16 vCPUs (AMD EPYC)."]}}